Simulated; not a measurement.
{"molecule": "Al(OH)", "what": "How hydroxoaluminium ionises, takes up an electron and breaks into ions, in the gas", "formula": "HAlO", "ligands": {"OH": "hydroxo"}, "about": "Each species is calculated as one molecule in vacuum, in its lowest form found. Molecules are chosen to fill series, and some have never been made.", "series": ["The ions of M(OH), in the gas", "The ions of AlX, in the gas", "The ions of AlHₙ(OH), in the gas", "The ions of AlMeₙ(OH), in the gas", "The ions of AlFₙ(OH), in the gas", "The ions of AlClₙ(OH), in the gas", "The ions of Al(OH)ₙ, in the gas", "Ions by the loss of OH from M(OH), in the gas", "Ions by the loss of X from AlX, in the gas", "Ions by the loss of OH from AlHₙ(OH), in the gas", "Ions by the loss of OH from AlMeₙ(OH), in the gas", "Ions by the loss of OH from AlFₙ(OH), in the gas", "Ions by the loss of OH from AlClₙ(OH), in the gas", "Ions by the loss of OH from Al(OH)ₙ, in the gas"], "method": {"program": "PySCF 2.15.1, with density fitting. Our own code converges most of its orbitals, by direct minimisation, moves the atoms, and does some of its sums in a faster order.", "structures": "Relaxed in ωB97X-D3(BJ) and def2-TZVP (def2-SVP on C and H past 12 atoms), with core potentials beyond Kr, and with diffuse s and p functions for an anion. Differences of its forces gave the harmonic vibrations. Hirshfeld's charges and spins rest on spherical, spin-restricted Hartree–Fock atoms in their ground configurations, with fractional fillings.", "search": "A neutral's shapes, conformers and spins were searched with the learned potential OrbMol-v2, and then with DFT. Each ion was relaxed in its likely spins, first in def2-SVP, from the neutral's structure, from forms that the potential proposed and, with up to 8 atoms, from stretched and bent ones. It's the lowest form that any start reached, even if its bonds changed. Other isomers weren't searched for, and may lie lower.", "energies": "Differences of single points on those structures, with all electrons and scalar relativity (X2C), in x2c-TZVPPall with diffuse s, p and d functions (on H, x2c-TZVPall with a diffuse s). Each electronic state is the lowest found in ωB97X-D3(BJ), and the other methods start from it. Open shells are unrestricted, and so is a singlet where that was found to lower it. The main method is ωB97M-V, whose VV10 term is added after convergence, and B2GP-PLYP is a double hybrid. Each species has the spin that is lowest in ωB97M-V, unless all three other functionals put another lower. PBE0, and r²SCAN more so, tend to spread a hole or an extra electron too widely, which makes such ions too stable. An anion counts only if it holds its electron, in ωB97M-V and at its own structure, since the energy of one that doesn't depends on the basis.", "CCSD(T)": "On BHandHLYP's determinant of the same state, in x2c-QZVPPall with diffuse s to f functions (on H, x2c-TZVPPall with diffuse s and p). The empty orbitals are cut to the natural ones with fillings over about 10⁻⁴, and MP2 adds the rest. The valence is correlated, with the outer core of groups 1 to 12 and the filled d shell of groups 13 and 14. It isn't extrapolated to a complete basis.", "shared_terms": "Every method's value includes the same spin–orbit shift, from two-component X2C with Boettger's screening, in a split-valence basis, with 30% exact and 70% non-collinear Slater exchange, whose spin part is scaled where a transition metal's spin would otherwise change. In tests that scaling itself lowered a state by up to 0.14 eV (2% of an ionisation energy), and which states had it isn't recorded. The shift can also miss much of a degenerate level's lowering, which matters most in small radicals of heavy metals. Adiabatic values and thresholds are for 0 K, with the same unscaled zero-point energies. Vertical ones have none. An affinity is positive where the anion lies below the neutral.", "neutrals_whose_search_was_refined_in_PBE0-D3(BJ)_in_dft": ["Al(OH)", "OH"]}, "checks_against_measurements": ["On 58 measured vertical ionisation energies of main-group molecules (all closed-shell, and mostly halides, hydrides and organics), ωB97M-V is off by a mean of 0.14 eV (1.3%), which passes the limit of 3% that was set beforehand, as do its trends. It had no case like this one, so this counts as unchecked.", "On 34 measured adiabatic ionisation energies of main-group molecules (mostly small hydrides, halides and alkyls, and none of Ga, In, Sn or Zn), ωB97M-V is off by a mean of 0.16 eV (1.6%), which passes the limit of 3% that was set beforehand, as do its trends. It had no case like this one, so this counts as unchecked.", "On 16 measured thresholds of dissociative ionisation (of halomethanes, three hydrides and three carbonyls), ωB97M-V is off by a mean of 0.25 eV (2.1%), which passes the limit of 3% that was set beforehand, as do its trends. It had no case like this one, so this counts as unchecked.", "Vertical affinities and the other thresholds have no check of their own."], "check_of_the_search": "120 of these molecules, of up to 25 atoms, were drawn at random and calculated again from other starts, with twice the search. Of 63 main-group ones, 59 kept their ionisation energies and adiabatic affinity within 0.05 eV (about 0.5% of an ionisation energy), and in 1 a value changed by over 0.2 eV or only one search found the ion. Of 57 with a transition metal, 54 kept their ionisation energies and adiabatic affinity within 0.05 eV (about 0.5% of an ionisation energy), and in none a value changed by over 0.2 eV or only one search found the ion.", "check_in_a_second_code": "Psi4 1.11 repeated ωB97M-V's single points for 56 small molecules drawn at random, from its own first guess and with no search for the electronic state. Of 99 adiabatic ionisation energies and affinities, 88 agree within 0.02 eV (about 0.2% of an ionisation energy, or 1% of an affinity), and 9 differ by over 0.1 eV. In 8 of those Psi4's total energies are the higher, as they would be if it stopped in a higher state. The median difference is 0.3 meV. ", "ionisation": {"vertical_ionisation_energy": {"eV": {"ωB97M-V": 9.16, "PBE0-D3(BJ)": 9.0, "r²SCAN-D4": 8.82, "B2GP-PLYP-D3(BJ)": 8.96, "CCSD(T)": 9.07}, "agreement": "They agree on its sign, and span 0.34 eV (4% of ωB97M-V's).", "of_which_eV": {"spin–orbit": 0.0}}, "adiabatic_ionisation_energy": {"eV": {"ωB97M-V": 9.06, "PBE0-D3(BJ)": 8.89, "r²SCAN-D4": 8.72, "B2GP-PLYP-D3(BJ)": 8.86, "CCSD(T)": 8.97}, "agreement": "They agree on its sign, and span 0.34 eV (4% of ωB97M-V's).", "of_which_eV": {"zero-point": 0.02, "spin–orbit": 0.0}}, "the_ion's_relaxation_from_the_neutral's_structure_in_ωB97M-V_eV": -0.12, "the_orbital_that_is_emptied_in_ωB97M-V": {"percent_on": {"Al 3s": 79, "Al 3p": 11}, "rms_radius_Å": 1.6, "without_that_electron_it_is_a": "doublet"}}, "attachment": {"notes": ["At the neutral's structure, Al(OH)⁻ isn't bound in these calculations, so no vertical affinity is given.", "No form of Al(OH)⁻ was found that holds its electron and lies less than 1 eV above Al(OH), in ωB97X-D3(BJ) and without zero-point energy."]}, "breaking": {"a_threshold_is": "The least energy that an electron has to bring, for two parts at rest in their lowest forms. An ion can appear later than that, since no barrier or rate of breaking is calculated, and attachment happens only at the molecule's resonances, which aren't calculated either. A negative threshold means that the step gives out energy. To break a bond into neutrals or an ion pair, an electron usually has to excite the molecule first, which can take several eV more than the energy given. Only the breaks that are listed were calculated, and another, such as one within a ligand or the loss of H2 or HX, may need less.", "breaks": [{"parts": [{"species": "Al", "name": "aluminium atom", "spins": {"Al": "doublet", "Al⁺": "singlet", "Al⁻": "triplet"}, "in_ωB97M-V_eV": {"adiabatic ionisation energy": 5.66, "adiabatic electron affinity": 0.32}}, {"species": "OH", "name": "hydroxyl radical", "spins": {"OH": "doublet", "OH⁺": "triplet", "OH⁻": "singlet"}, "in_ωB97M-V_eV": {"adiabatic ionisation energy": 12.98, "adiabatic electron affinity": 1.7}}], "thresholds": [{"bond dissociation energy at 0 K": "Al(OH) → Al + OH", "eV": {"ωB97M-V": 5.68, "PBE0-D3(BJ)": 5.4, "r²SCAN-D4": 5.45, "B2GP-PLYP-D3(BJ)": 5.58, "CCSD(T)": 5.62}, "agreement": "They agree on its sign, and span 0.28 eV (5% of ωB97M-V's).", "of_which_eV": {"zero-point": -0.08, "spin–orbit": -0.01}}, {"dissociative ionisation": "e⁻ + Al(OH) → Al⁺ + OH + 2 e⁻", "eV": {"ωB97M-V": 11.34, "PBE0-D3(BJ)": 11.48, "r²SCAN-D4": 11.61, "B2GP-PLYP-D3(BJ)": 11.46, "CCSD(T)": 11.59}, "agreement": "They agree on its sign, and span 0.27 eV (2% of ωB97M-V's).", "of_which_eV": {"zero-point": -0.08, "spin–orbit": 0.0}, "dissociation_energy_of_Al(OH)⁺_into_these_in_ωB97M-V_eV": 2.27}, {"dissociative ionisation": "e⁻ + Al(OH) → Al + OH⁺ + 2 e⁻", "eV": {"ωB97M-V": 18.65, "PBE0-D3(BJ)": 18.35, "r²SCAN-D4": 18.45, "B2GP-PLYP-D3(BJ)": 18.51, "CCSD(T)": 18.55}, "agreement": "They agree on its sign, and span 0.30 eV (2% of ωB97M-V's).", "of_which_eV": {"zero-point": -0.12, "spin–orbit": -0.01}, "dissociation_energy_of_Al(OH)⁺_into_these_in_ωB97M-V_eV": 9.59}, {"dissociative attachment": "e⁻ + Al(OH) → Al⁻ + OH", "eV": {"ωB97M-V": 5.36, "PBE0-D3(BJ)": 4.89, "r²SCAN-D4": 4.87, "B2GP-PLYP-D3(BJ)": 5.28, "CCSD(T)": 5.19}, "agreement": "They agree on its sign, and span 0.49 eV (9% of ωB97M-V's).", "of_which_eV": {"zero-point": -0.08, "spin–orbit": 0.0}}, {"dissociative attachment": "e⁻ + Al(OH) → Al + OH⁻", "eV": {"ωB97M-V": 3.97, "PBE0-D3(BJ)": 3.82, "r²SCAN-D4": 3.84, "B2GP-PLYP-D3(BJ)": 3.84, "CCSD(T)": 3.84}, "agreement": "They agree on its sign, and span 0.15 eV (4% of ωB97M-V's).", "of_which_eV": {"zero-point": -0.08, "spin–orbit": -0.01}}, {"ion pair": "e⁻ + Al(OH) → Al⁺ + OH⁻ + e⁻", "eV": {"ωB97M-V": 9.63, "PBE0-D3(BJ)": 9.91, "r²SCAN-D4": 10.0, "B2GP-PLYP-D3(BJ)": 9.72, "CCSD(T)": 9.81}, "agreement": "They agree on its sign, and span 0.37 eV (4% of ωB97M-V's).", "of_which_eV": {"zero-point": -0.08, "spin–orbit": 0.0}}]}], "notes": ["In ωB97M-V the lowest dissociative ionisation here is e⁻ + Al(OH) → Al⁺ + OH + 2 e⁻, at 11.34 eV. It's the lowest in the other methods too.", "In ωB97M-V the lowest dissociative attachment here is e⁻ + Al(OH) → Al + OH⁻, at 3.97 eV. It's the lowest in the other methods too."]}, "structures": [{"species": "Al(OH)", "spin": "singlet", "in_ωB97X-D3(BJ)": {"parts": [{"part": "Al", "count": 1, "Hirshfeld_charge_e": 0.25}, {"part": "OH", "count": 1, "distances_Å": {"Al–O": 1.678}, "Hirshfeld_charge_e": -0.25}], "zero_point_energy_eV": 0.314, "harmonic_wavenumbers_cm⁻¹": "84 89 849 4042", "atoms_Å": "Al 0.000 0.000 0.000; O 0.173 -1.516 -0.700; H 0.270 -2.372 -1.101"}}, {"species": "Al(OH)⁺", "spin": "doublet", "⟨S²⟩_in_ωB97M-V": 0.75, "starts_relaxed": {"by the learned potential": 14, "by DFT": 5}, "in_ωB97X-D3(BJ)": {"parts": [{"part": "Al", "count": 1, "Hirshfeld_charge_e": 1.1, "Hirshfeld_spin": 0.95}, {"part": "OH", "count": 1, "distances_Å": {"Al–O": 1.6}, "Hirshfeld_charge_e": -0.1, "Hirshfeld_spin": 0.05}], "zero_point_energy_eV": 0.333, "harmonic_wavenumbers_cm⁻¹": "163 174 1062 3972", "atoms_Å": "Al 0.000 0.000 0.000; O 0.132 -1.468 -0.624; H 0.207 -2.338 -1.014"}}], "run_times": ["ωB97X-D3(BJ) relaxations of a neutral species, with its vibrations, and its single points in four functionals and with spin–orbit coupling, and its ions at that structure, its Hartree–Fock orbitals and its dipole in small fields, in PySCF, 3 runs (1 to 3 atoms): 21 to 35 s each on 4 vCPUs (AMD EPYC, Intel Xeon).", "CCSD(T) in a quadruple-zeta basis, in PySCF, 8 runs (1 to 3 atoms): 8 to 25 s each on 4 vCPUs (AMD EPYC).", "search over the ions' shapes, conformers and spins, with the learned potential OrbMol-v2 (3 atoms): 12 s on 4 vCPUs (AMD EPYC).", "ωB97X-D3(BJ) relaxations of a cation, with its vibrations, and its single points in four functionals and with spin–orbit coupling, in PySCF, 3 runs (1 to 3 atoms): 9 to 39 s each on 4 vCPUs (AMD EPYC, Intel Xeon).", "ωB97X-D3(BJ) relaxations of an anion, in PySCF (3 atoms): 32 s on 4 vCPUs (AMD EPYC).", "ωB97X-D3(BJ) relaxations of an anion, with its vibrations, and its single points in four functionals and with spin–orbit coupling, in PySCF, 2 runs (1 to 2 atoms): 16 to 21 s each on 4 vCPUs (AMD EPYC)."]}